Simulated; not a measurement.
{"formula": "Rb3Nb2AsSe11", "space_group": "Cc", "property": "relaxed structure and ground state", "method": {"name": "r²SCAN", "program": "dft", "in_general": "The crystal is relaxed with density functional theory in a plane-wave PAW code, using r²SCAN, a meta-GGA functional, with spin. DFT starts from a learned potential's guess (PET-MAD or PET-OMat) where that lies near the starting structure, and from the starting structure too where the guess goes far. A few collinear magnetic orders are tried wherever a moment survives, and the relaxation keeps the starting symmetry unless such an order lowers it. All this is at 0 K, for perfectly ordered crystals, without zero-point energy, spin–orbit coupling, a Hubbard U or long-range dispersion forces."}, "structure": {"cell": {"a": 15.273, "b": 13.556, "c": 10.165, "beta": 99.38}, "sites": [["Rb", "4a", 0, 0.0675, 0], ["Rb", "4a", 0.1132, 0.4193, 0.7576], ["Rb", "4a", 0.2494, 0.0765, 0.669], ["Nb", "4a", 0.1989, 0.2286, 0.274], ["Nb", "4a", 0.3836, 0.2963, 0.0898], ["As", "4a", 0.4638, 0.1592, 0.8265], ["Se", "4a", 0.0323, 0.167, 0.6754], ["Se", "4a", 0.0904, 0.3062, 0.0792], ["Se", "4a", 0.1166, 0.3423, 0.4281], ["Se", "4a", 0.1321, 0.0815, 0.331], ["Se", "4a", 0.2054, 0.2058, 0.0188], ["Se", "4a", 0.2979, 0.4592, 0.0271], ["Se", "4a", 0.3042, 0.4039, 0.2474], ["Se", "4a", 0.3269, 0.2541, 0.4774], ["Se", "4a", 0.3666, 0.1665, 0.2946], ["Se", "4a", 0.3972, 0.3177, 0.8353], ["Se", "4a", 0.3968, 0.105, 0.016]], "relaxed_in": "r²SCAN", "starting_structure": "a measured one from the Crystallography Open Database", "before_relaxation": {"space_group": "Cc", "cell": {"a": 15.111, "b": 13.242, "c": 10.041, "beta": 99.77}, "sites": [["Rb", "4a", 0, 0.0679, 0], ["Rb", "4a", 0.1149, 0.4234, 0.7541], ["Rb", "4a", 0.2502, 0.0785, 0.6734], ["Nb", "4a", 0.2013, 0.2259, 0.2726], ["Nb", "4a", 0.3851, 0.2929, 0.0881], ["As", "4a", 0.4683, 0.157, 0.822], ["Se", "4a", 0.0344, 0.1689, 0.6731], ["Se", "4a", 0.0906, 0.3072, 0.0764], ["Se", "4a", 0.1208, 0.3407, 0.4305], ["Se", "4a", 0.131, 0.0796, 0.3308], ["Se", "4a", 0.2054, 0.2043, 0.0143], ["Se", "4a", 0.2986, 0.4602, 0.025], ["Se", "4a", 0.3064, 0.4039, 0.2467], ["Se", "4a", 0.3319, 0.2492, 0.4788], ["Se", "4a", 0.3697, 0.1599, 0.2932], ["Se", "4a", 0.3976, 0.3171, 0.8299], ["Se", "4a", 0.4001, 0.0993, 0.0108]]}}, "values": {"volume_Å3_per_atom": 30.54, "density_g_per_cm3": 4.43, "formation_energy_eV_per_atom": -0.879, "cohesive_energy_eV_per_atom": 3.57, "band_gap_eV": 1.47, "least_direct_gap_eV": 1.54, "magnetic_order": "none"}, "measured": ["Measured at an unlisted temperature: a = 15.111 Å, b = 13.242 Å, c = 10.041 Å and β = 99.77° (Do and Kanatzidis, Journal of Alloys and Compounds 381, 41, 2004; COD 1536471). The relaxed volume is 4.9% larger. In the measured cell, the relaxed fractional coordinates put every atom within 0.09 Å of its measured place."], "notes_on_the_results": {"notes": ["Relaxed Rb₃Nb₂AsSe₁₁: space group Cc, 34 atoms in the primitive cell, 30.54 Å³ per atom, 4.43 g/cm³", "Neighbours: Rb1 has 11 Se at 3.47 to 4.27 Å and 2 Nb at 4.25 and 4.36 Å [1 more Se at 4.49 Å]. Rb2 has 10 Se at 3.52 to 4.13 Å and 1 As at 4.10 Å [1 more Se at 4.28 Å]. Rb3 has 10 Se at 3.39 to 4.17 Å and 1 As at 3.58 Å [2 more Se at 4.63 Å]. Nb1 has 7 Se at 2.36 to 2.91 Å [distorted NbSe₇ pentagonal bipyramid]. Nb2 has 7 Se at 2.35 to 2.97 Å [distorted NbSe₇ pentagonal bipyramid]. As has 3 Se (1 at 2.38, 1 at 2.39 and 1 at 2.44 Å) and 2 Rb at 3.58 and 4.10 Å. Se1 and Se4 have 1 Nb at 2.35 to 2.36 Å and 4 Rb at 3.39 to 3.69 Å. Se2 has 1 Se at 2.38 Å, 1 Nb at 2.59 Å (Se–Se–Nb 64°) and 3 Rb (1 at 3.56, 1 at 3.68 and 1 at 4.13 Å). Se3 has 1 As at 2.39 Å, 1 Nb at 2.66 Å (As–Se–Nb 105°) and 2 Rb at 3.52 and 3.66 Å. Se5 has 1 Se at 2.38 Å, 2 Nb at 2.63 and 2.97 Å and 4 Rb at 3.63 to 4.13 Å. Se6 and Se8 have 1 Se at 2.35 to 2.37 Å, 1 Nb at 2.59 to 2.63 Å (Se–Se–Nb 63 to 64°) and 2 Rb at 3.43 to 3.64 Å. Se7 and Se9 have 1 Se at 2.35 to 2.37 Å, 2 Nb at 2.61 to 2.91 Å and 2 Rb at 3.63 to 4.02 Å. Se10 and Se11 have 1 As at 2.38 to 2.44 Å, 1 Nb at 2.65 to 2.72 Å (As–Se–Nb 89 to 92°) and 3 Rb at 3.80 to 4.27 Å. The shortest Nb–Nb distance is 3.74 Å.", "Formation energy: −0.879 eV per atom, from bcc Rb (space group Im-3m), bcc Nb (space group Im-3m), black As (space group Cmce, not its usual form) and trigonal Se (space group P3_121).", "Magnetism: no moments survive from a start with parallel spins.", "Band gap (r²SCAN): 1.47 eV, indirect, from Γ to a point near k = (0.89, 0, −0.56). The least direct gap is 1.54 eV, at a point near k = (0.74, 0, 0.41). Here k is in the reciprocal axes of the conventional cell."]}, "run_times": {"this_calculation": ["The learned potential PET-MAD, first guess at the structure, which DFT may not use (34 atoms): 11 s on 4 vCPUs (AMD EPYC).", "r²SCAN single point, 2 runs (34 atoms): 24 s (12 k-points, spin-polarised) and 31 s (48 k-points) on 16 vCPUs (AMD EPYC).", "r²SCAN relaxation (34 atoms, 12 k-points, 8 steps): 42 s on 16 vCPUs (AMD EPYC).", "r²SCAN single point with band energies, 3 runs (34 atoms, 12 k-points): from 27 s (bands at 15 k-points) to 56 s (bands at 49 k-points) on 16 vCPUs (AMD EPYC), summing to 1.9 min.", "Together these used 57 vCPU-minutes."]}}